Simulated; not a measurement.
{"property": "adsorption energy", "adsorbate": "Ta(NMe2)5", "adsorbate_name": "pentakis(dimethylamido)tantalum", "adsorbate_formula": "C10H30N5Ta", "surface": "a free sheet of graphene", "series": ["Adsorption of compounds of Ta on a free sheet of graphene, changing the ligands", "Adsorption of Ta(NMe2)5 on layered materials, changing the material"], "definition": "The energy of the slab with one adsorbate, less those of the relaxed clean slab and the free adsorbate, so that a negative one means binding. It has no zero-point, thermal or spin–orbit term.", "method": "Plane-wave PAW DFT, with a dipole correction and Gaussian smearing of 0.2 eV, extrapolated to none. r²SCAN+rVV10 relaxed the slabs at a cutoff of 570 eV with a shifted 3×3 mesh. rev-vdW-DF2 and RPBE-D3 are self-consistent single points on those structures, at 510 eV. D3 is the dftd3 library's, with zero damping for RPBE. The free adsorbate is in a box, at Γ with 0.01 eV of smearing, relaxed from a conformer that the learned potential OrbMol chose. The DFT code's cutoffs are the middle of a smooth edge, and its single points have its search for lower electronic states. The slab's runs have no spin.", "slab": "The sheet has the bulk crystal's lattice, and one atom is held so that it can't drift. Its cell has 50 C, and one adsorbate on one side, which is 0.77 per nm².", "search": "The learned potential PET-MAD with D3 and another learned potential proposed poses from 240 starts and 48 further moves. DFT took a few steps in 8 trials, and went on to relax 3. The search was for the whole molecule, and didn't look for its reactions, whose products may lie much lower. Starts were put in contact, so a barrier may lie between the gas and a structure here.", "known_errors": "Against 9 measured energies of hydrocarbons, N₂ and CO on graphite or graphene, r²SCAN+rVV10 passed our check. It missed them by 0.01 eV on average (3% of their mean), and changes between like cases by 0.02 eV (7%). The other methods' errors in the energies were 6% in rev-vdW-DF2 and 6% in RPBE-D3. None of those adsorbates had Ta, so this case counts as unchecked. In 76 adsorptions of molecules on silicon and, less often, its oxide and nitride, mostly weak ones, the mean differences from our values corrected to CCSD(T) were 8% (0.05 eV) for r²SCAN+rVV10, 10% for rev-vdW-DF2, 12% for ωB97M-V, 15% for RPBE-D3 and 17% for HSE06-D3. In 70 random cases, two searches that were at least as thorough as this one differed by over 0.05 eV in five (by up to 1.2 eV, or about 50%), and in a sixth only one of them found a minimum with the molecule whole. So a lower structure is missed in a few per cent or more. In 25 cases, 1.3 to 2 times the area moved the energy by 0.02 eV on average (1%), and 0.19 at most. In 27 cases on nine crystalline faces, a slab half as thick again moved it by 0.01 eV on average (1%) and 0.08 at most, but on rutile TiO₂(110) the thickness moved it by up to 0.3 eV (12%).", "adsorption_energy_eV": {"r²SCAN+rVV10": -0.73, "rev-vdW-DF2": -0.69, "RPBE-D3": -0.72}, "agreement": "The 3 functionals agree on the sign. They span 0.04 eV, or 5% of r²SCAN+rVV10's value.", "log10_of_the_desorption_rate_per_s": {"about": "Only an estimate, which takes the binding energy for the barrier. Its prefactor of 1e16 per second is assumed, and could be off by two or three powers of ten. Each 0.1 eV of error in the energy is about another, and r²SCAN+rVV10 mostly binds too strongly, so the true rate is probably higher, and may lie outside the range. A reaction may come first.", "150 °C": {"r²SCAN+rVV10": 7, "range_over_the_functionals": [7, 8]}, "300 °C": {"r²SCAN+rVV10": 10, "range_over_the_functionals": [10, 10]}}, "in_r²SCAN+rVV10": {"geometry": {"about": "A bond here is a distance within 0.4 Å of the sum of two covalent radii, or 0.3 Å with H.", "binding": "No atom of it is within bonding distance of the surface, and it has no ordinary hydrogen bond.", "pair_that_comes_nearest_to_a_bond_ang": {"adsorbate H to surface C": 2.84}, "height_of_its_lowest_C_over_the_outermost_C_ang": 3.27, "its_most_changed_bonds_free_and_adsorbed_ang": {"Ta–N": [[2.026, 2.04], [2.027, 2.04], [2.042, 2.033], [2.042, 2.033]]}, "largest_move_in_the_slab_but_for_H_ang": {"C": 0.05}, "shortest_distance_to_its_periodic_images_ang": 4.76}, "parts_of_the_energy_eV": {"straining_the_slab": 0.0, "straining_the_adsorbate": 0.02, "between_its_periodic_images_without_the_slab": -0.02, "joining_the_two_in_those_shapes": -0.73}, "rVV10's_term_within_the_whole_eV": -0.55, "bader_charges_e": {"net_on_the_adsorbate's_atoms": 0.01}, "dipole_of_the_free_adsorbate_debye": 0.68, "work_function_clean_and_covered_eV": [4.27, 3.93], "other_relaxed_structures": [{"binding": "No atom of it is within bonding distance of the surface, and it has no ordinary hydrogen bond.", "energy_from_the_same_zero_eV": -0.7}], "structure": {"about": "In Å, from the slab's nearest atom, with z along the outward normal.", "cell_ang": [[12.274, 0.0, 0.0], [-6.137, 10.629, 0.0], [0.0, 0.0, 24.0]], "adsorbate": ["Ta -1.30 1.42 4.99", "C -0.10 4.22 4.94", "N 0.07 2.85 4.48", "C 1.15 2.80 3.53", "H -0.27 4.92 4.11", "H -0.95 4.30 5.63", "H 0.80 4.56 5.47", "H 1.25 1.81 3.10", "H 2.11 3.09 3.99", "H 0.98 3.51 2.70", "C -3.99 2.81 5.14", "N -2.72 2.77 4.44", "C -2.74 3.65 3.30", "H -4.19 3.82 5.52", "H -4.00 2.12 5.98", "H -4.83 2.54 4.48", "H -1.79 3.62 2.77", "H -2.94 4.69 3.60", "H -3.53 3.37 2.59", "C 0.16 -0.81 3.32", "N 0.13 0.07 4.46", "C 1.39 0.04 5.17", "H -0.79 -0.77 2.78", "H 0.35 -1.85 3.62", "H 0.96 -0.53 2.62", "H 1.59 -0.97 5.56", "H 1.39 0.73 6.01", "H 2.24 0.30 4.52", "C -0.35 2.14 7.80", "N -1.31 1.43 6.97", "C -2.28 0.72 7.79", "H 0.38 2.67 7.18", "H 0.20 1.44 8.45", "H -0.85 2.87 8.44", "H -2.83 1.42 8.43", "H -3.00 0.19 7.17", "H -1.78 -0.01 8.45", "C -2.49 -1.37 4.95", "N -2.66 -0.01 4.48", "C -3.73 0.03 3.51", "H -1.65 -1.45 5.64", "H -3.40 -1.72 5.46", "H -2.31 -2.07 4.12", "H -3.55 -0.68 2.69", "H -4.69 -0.25 3.96", "H -3.83 1.03 3.08"], "nearest_atoms_of_the_slab": ["C 0.00 0.00 0.00", "C -2.45 2.83 0.00", "C -3.68 2.12 0.01", "C 1.23 0.71 0.01", "C 0.00 -1.42 0.01", "C -2.45 4.25 0.00", "C 0.00 2.83 0.01", "C 0.00 4.25 0.02", "C -4.91 2.83 0.03", "C -2.45 0.00 0.01", "C -2.45 -1.42 0.02", "C -3.68 0.71 0.01", "C -3.68 -2.13 0.04", "C -3.68 4.96 0.02", "C 1.23 2.13 0.02", "C 2.45 0.00 0.03", "C -4.91 4.25 0.03", "C 1.23 4.96 0.04", "C 1.23 -2.13 0.02", "C -4.91 0.00 0.03", "C -4.91 -1.42 0.04", "C -1.23 -2.13 0.02", "C 2.45 -1.42 0.03", "C 2.45 2.83 0.04", "C -1.23 4.96 0.02", "C 2.45 4.25 0.04", "C -1.23 0.71 0.00", "C -1.23 2.13 0.00"]}}, "orbital_levels_from_the_vacuum_eV": {"about": "An empty level within 1.2 eV of the vacuum is left out.", "r²SCAN+rVV10": {"free_adsorbate": {"highest_filled": -4.47}}}, "runs_below": "They are those on the slab with its adsorbate, and any that ran out of memory. The references' had like inputs, and are left out with their warnings. The first steps were stopped after six on purpose, which the DFT code can call a failure.", "run_times": ["run in the DFT code that needed more memory: 96 s on 8 vCPUs (AMD EPYC).", "relaxations with a learned potential, and not DFT (96 atoms): 51 s on one shared H100.", "search for poses with the learned potential PET-MAD-S 1.6.0 and D3 (96 atoms): 2,251 s on 16 vCPUs (AMD EPYC).", "r²SCAN+rVV10 first steps from several poses in the DFT code, 2 runs (96 atoms): 657 to 799 s each on 8 vCPUs (AMD EPYC).", "r²SCAN+rVV10 relaxation, 3 runs (96 atoms): 127 to 823 s each on 8 vCPUs (Intel Xeon).", "r²SCAN+rVV10 single point, 2 runs (96 atoms): 161 to 216 s each on 8 vCPUs (AMD EPYC).", "rev-vdW-DF2 and RPBE single points (96 atoms): 56 s on 8 vCPUs (AMD EPYC)."]}